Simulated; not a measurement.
{"property": "migration barrier of a dopant or an impurity", "host": "GaAs", "host_structure": "zinc-blende", "guest": "Ti", "defect": "interstitial Ti", "charge": 2, "unpaired_electrons": 2, "choice_of_charge": "A rough first look in r²SCAN tried the charges +2, +1 and 0, and set aside 0, for which it had no lowest form that held its carriers. This one was taken as the lowest of the rest over part of the gap. It needn't be the stable one at a given Fermi level.", "definition": "The highest point of the lowest path that was found on which the guest can travel without end in at least one direction, counted from the defect's lowest form (a form is a relaxed local minimum), at a fixed charge and spin. As for diffusion in equilibrium, the path needn't pass through that form, though a guest that starts there has to get out of it first. The guest may take a host atom's site while that atom stays beside it (within 3.3 Å for the lowest form, unless the path has a lower one, and about 4.7 Å on the way, or 0.3 Å more in the larger cell). It leaves out the energy to form the defect, and any trapping at others.", "method": "Plane-wave PAW DFT in our DFT code, on the host's r²SCAN lattice, with the supercell fixed and all atoms free. Forms were relaxed from many starts and joined by climbing-image elastic bands, in r²SCAN at 420 eV, in 64 sites with 2×2×2 k-points. The search then went on from its low forms and hops in 216 sites with one mean-value k-point. In all it took 107 relaxations and 51 bands in r²SCAN. r²SCAN's barrier is from single points on the deciding structures, at 520 eV with 2×2×2 k-points. HSE06's adds to each of those the change from r²SCAN to HSE06 in the 64-site cell, where both relaxed the forms and the bands. HSE06 had no search of its own. The number of unpaired electrons was held, and a path on which it changes could be lower. A charged cell has a uniform background, and no correction, which would nearly cancel in a barrier. There is no zero-point, thermal, spin–orbit or added dispersion term.", "known_errors": "Against measured barriers of interstitials, r²SCAN missed 13 in covalent semiconductors, mostly silicon, by 0.11 eV on average (at worst 0.75 too low); 5 of H, Li and He in TiO₂, SnO₂ and In₂O₃ by 0.42 eV on average (at worst 1.15 too low); and 10 loosely measured ones, most in nitrides, by 0.43 eV on average (at worst 1.15 too low). HSE06 did about as well. None was of a halogen or in HfO₂, ZrO₂ or Al₂O₃, and a measured barrier can include trapping or be along a harder direction. The search can miss a lower form or path. A second one, with other random starts and twice the effort, moved 3 of 97 barriers by over 0.1 eV. VASP, on the same structures, came within 0.02 eV of 18 r²SCAN barriers of closed-shell defects in hosts with a gap, on average, and 0.11 at worst.", "migration_barrier_eV": {"r2SCAN": 1.32, "HSE06": 1.4}, "r2SCAN_barrier_is_for_travel": "in all three dimensions", "directions": {"about": "These are r²SCAN's as relaxed, and those by extent count from form A. Directions and planes are in the conventional cell, and stand for their equivalents, which together may span more dimensions than one path does. All but the lowest had a lighter search, and so are upper bounds.", "r2SCAN_barriers_by_extent_of_travel_eV": {"in all three dimensions": 1.32}}, "path": {"about": "Structures and energies here are r²SCAN's as relaxed, before the final single points, and energies count from form A. A letter stands for all of a form's copies by symmetry, and a hop may be taken either way. Up to five of the lowest forms are listed, with those on the path. Other atoms than those named may lie well off their sites.", "forms": {"A": {"r2SCAN_energy_eV": 0.0, "is": "Ti between the sites. Nearest to the guest are 4 Ga at 2.65 to 2.68 Å and 6 As at 2.74 to 2.90 Å."}, "B": {"r2SCAN_energy_eV": 0.36, "is": "Ti between the sites. Nearest to the guest are 4 As at 2.51 to 2.58 Å and 6 Ga at 2.88 to 2.99 Å."}}, "hops": [{"hop": 1, "between": ["A", "B"], "largest_moves": "Ti by 2.4 Å", "r2SCAN_energies_along_it_eV": [0.0, 0.41, 1.32, 1.13, 0.57, 0.36], "is_the_highest": true, "its_moments_or_occupations_change_on_the_way": true}], "a_sequence_of_hops_that_repeats": [1, 1], "at_the_highest_saddle": "Nearest to the guest are 3 As at 2.50 to 2.54 Å and 3 Ga at 2.55 to 2.66 Å."}, "other_spins_with_energies_over_this_lowest_form": [{"unpaired_electrons": 0, "is_a_closed_shell": true, "lowest_form_eV": {"r2SCAN_in_the_smaller_cell": 0.78}, "top_of_its_path_eV": {"r2SCAN_in_the_smaller_cell": 1.84}}], "r2SCAN_as_relaxed_by_sites_in_the_supercell_eV": {"64": 1.34, "216": 1.32, "64, for the larger cell's form and saddle": 1.33}, "structures": {"about": "The cells are the host's r²SCAN ones. The atoms are those within 4.5 Å of the guest, in Å from it, as r²SCAN relaxed them. The saddle needn't lie beside the lowest form.", "space_group": "F-43m (216)", "conventional_cell_ang": [[5.667, 0.0, 0.0], [0.0, 5.667, 0.0], [0.0, 0.0, 5.667]], "supercell_ang": [[0.0, 0.0, 17.001], [17.001, 0.0, 0.0], [0.0, 17.001, 0.0]], "lowest_form": ["Ti 0.00 0.00 0.00", "Ga -1.51 1.57 1.52", "Ga 1.52 1.57 -1.51", "Ga 1.58 -1.46 1.58", "Ga -1.58 -1.47 -1.58", "As -0.01 -2.74 0.00", "As -0.01 0.03 -2.84", "As -2.84 0.03 -0.01", "As 2.85 0.03 0.01", "As 0.01 0.03 2.85", "As 0.00 2.90 0.00"], "highest_saddle": ["Ti 0.00 0.00 0.00", "As 2.37 -0.64 -0.48", "As -0.64 2.37 -0.48", "As -0.62 -0.62 2.39", "Ga 0.91 0.91 -2.20", "Ga 0.92 -2.29 0.99", "Ga -2.29 0.92 0.99", "Ga -2.02 -2.02 -1.87", "As -0.61 -0.61 -3.34", "As -0.60 -3.50 -0.49", "As -3.50 -0.60 -0.49", "Ga 3.72 0.84 0.98", "Ga 0.84 3.72 0.98", "As 2.24 2.24 2.35", "Ga 0.84 0.84 3.79"]}, "warnings_in_any_run_including_those_set_aside": {"cutoff_below_recommended": "The cutoff of 420 eV is below the recommended 500 eV.", "changed_orbitals": "An atom's p, d or f electrons moved to other orbitals or atoms between two SCF runs.", "neb_electronic_states": "The barrier may be based on energies from two different electronic states.", "neb_end_point": "The last end point is at least 0.012 eV higher than another geometry on the same side of the energy maximum, so the barrier from this end point is underestimated."}, "run_times": ["a first look at one charge, with several r²SCAN relaxations side by side, in our DFT code (65 atoms): 2,300 s on 16 vCPUs (AMD EPYC).", "a stretch of the search, which is many r²SCAN relaxations and elastic bands, in our DFT code, 4 runs (65 to 217 atoms): 1,743 to 7,080 s each on 32 vCPUs (AMD EPYC).", "r²SCAN single point, in our DFT code, 6 runs (65 atoms): 33 to 211 s each on 16 vCPUs (AMD EPYC, Intel Xeon).", "a stretch of the search, which is many r²SCAN relaxations and elastic bands, in our DFT code, 7 runs (65 atoms): 3,138 to 7,080 s each on 16 vCPUs (Intel Xeon).", "r²SCAN single point, at the higher cutoff and on the finer mesh, in our DFT code, 2 runs (217 atoms): 902 to 1,084 s each on 32 vCPUs (AMD EPYC).", "relaxations in r²SCAN and then in HSE06, in our DFT code (65 atoms): 785 s on 16 vCPUs (AMD EPYC).", "relaxations in r²SCAN and then in HSE06, in our DFT code (65 atoms): 1,028 s on 32 vCPUs (AMD EPYC).", "elastic bands in r²SCAN and then in HSE06, with their ends' relaxations, in our DFT code, 2 runs (65 atoms): 2,850 to 4,489 s each on 32 vCPUs (AMD EPYC).", "HSE06 single point, in our DFT code (65 atoms): 941 s on 16 vCPUs (AMD EPYC).", "HSE06 single point, in our DFT code (65 atoms): 644 s on 32 vCPUs (AMD EPYC)."]}